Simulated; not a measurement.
{"guest": "Nb", "face": "NiSi(010)", "about": "Nb in place of Ni, from the face inwards. That bears on whether it gathers at the face of a growing film of NiSi, or is buried in it. The face was cut from the crystal with a = 5.16, b = 3.36, c = 5.60 Å, with Ni and Si outermost.", "method": "Plane-wave PAW DFT in VASP 6.6.1, with its usual datasets at 450 eV. rev-vdW-DF2 made the structures, from the proposals of the learned potential PET-MAD. RPBE, BEEF-vdW and r²SCAN+rVV10 are single points on those, with all lengths scaled to each one's own lattice. The face is an ideal one, in a small cell with no other defect, and energies are electronic unless they say otherwise. The slab is Ni28Si28, 10.0 Å thick with its lowest 16 atoms held, in a cell of 0.58 nm² by 23.6 Å. Its k-mesh is 3×3 for structures and 5×5 for energies, which are extrapolated from a Gaussian smearing of 0.2 eV, and have a dipole correction. The slab's runs have no spin, and each state was tested for a magnet from one start in rev-vdW-DF2. Against rev-vdW-DF2's, lengths are +1.0% in RPBE, +0.5% in BEEF-vdW, -0.8% in r²SCAN+rVV10. The guest is counted from solid Nb, and the atom that it replaces from ferromagnetic solid Ni, which needn't be in equilibrium with this compound.", "search": "One Ni atom was replaced in each of 4 of its planes. At each site, PET-MAD relaxed 32 starts up to 1.5 Å off the site, and DFT the lowest one or two that stayed within 2.4 Å of it and left the other atoms on theirs. Any structure in which whole planes of the film had slid was set aside, even if lower, since these values are for the unfaulted film. The guest may be lower between the atoms, on top of the face, or where a neighbour has filled the site, none of which is sought here, and nor is any barrier.", "known_errors": ["Our check against measurements, mostly quoted ones, had only lone atoms in pure metals, with no halogen and only two on a lattice site. It added the interstitials' zero-point energies. For the deepest H's energy against the enthalpy of solution in the bulk, in 14 cases (H), rev-vdW-DF2 was off by a mean 0.11 eV (24% of their mean size), and by 21% in the changes between them, which met our mark. The first figure is 42% in RPBE, 52% in BEEF-vdW and 23% in r²SCAN+rVV10. For the face's state against the deepest, beside the enthalpy of segregation, in 15 cases (C, S, Si and H), rev-vdW-DF2 was off by a mean 0.29 eV (23% of their mean size), and by 56% in the changes between them, which missed our mark. The first figure is 25% in RPBE, 25% in BEEF-vdW and 30% in r²SCAN+rVV10. Those on a lattice site were off by 0.70 eV (50%) and 0.75 eV (79%), against measurements that we had marked beforehand as weak.", "In random samples, the differences between a case's states and tops moved by a mean 0.01 eV (1% of their mean size) and at most 0.10 eV, in 174 cases, with two more k-points each way in rev-vdW-DF2. Lone atoms' formation energies then moved by a mean 0.01 eV (1% of their mean size) and at most 0.14 eV, in 171 cases. The Bader charges' grid wasn't tested.", "Our DFT code, a second code with its own datasets, differed on the energies between states and tops by a mean 0.02 eV (1% of their mean size) and at most 0.14 eV, in 122 cases, and in r²SCAN+rVV10 by a mean 0.02 eV (1% of their mean size) and at most 0.15 eV, in 122 cases. It didn't repeat the formation energies.", "On lattice sites, a larger slab moved those differences in rev-vdW-DF2 by a mean 0.11 eV (13% of their mean size) and at most 0.53 eV, in 18 cases, and the formation energies by a mean 0.09 eV (5% of their mean size) and at most 0.59 eV, in 20 cases.", "Between the atoms, a larger slab moved those differences in rev-vdW-DF2 by a mean 0.08 eV (4% of their mean size) and at most 0.37 eV, in 9 cases, and the formation energies by a mean 0.05 eV (4% of their mean size) and at most 0.20 eV, in 9 cases.", "With three times the starts, on the same potential, 1 of 119 states and 1 of 15 tops were new or over 0.05 eV lower."], "sites": [{"site_under_the_outermost_atoms_Å": 0.1, "the_guest_lies": "in the site", "formation_energy_eV": {"rev-vdW-DF2": 0.91, "RPBE": 0.84, "BEEF-vdW": 0.84, "r²SCAN+rVV10": 0.72, "range": "0.19 eV, 23% of their mean size", "signs": "agree"}, "energy_over_that_at_5.0_Å_eV": {"rev-vdW-DF2": -1.07, "RPBE": -0.98, "BEEF-vdW": -1.0, "r²SCAN+rVV10": -1.4, "range": "0.42 eV, 38% of their mean size", "signs": "agree"}, "in_rev-vdW-DF2": {"move_off_the_site_Å": 0.77, "height_over_the_clean_face's_outermost_atoms_Å": 0.4, "nearest_neighbours_Å": {"Si": [2.48, 2.5, 2.61, 2.78, 2.85], "Ni": [2.7, 2.72]}, "bader_charge_e": 0.81, "largest_move_of_a_film_atom_Å": 0.23, "it_and_its_neighbours_Å": "Nb 0.00 0.00 0.40; Si 0.65 2.37 0.05; Si -0.92 -0.91 -1.74; Si 1.53 -2.09 0.06; Ni -0.90 1.40 -1.73; Ni -0.67 -2.58 -0.12; Si 2.07 -0.16 -1.46; Si -2.39 1.53 0.14"}}, {"site_under_the_outermost_atoms_Å": 1.6, "the_guest_lies": "in the site", "formation_energy_eV": {"rev-vdW-DF2": 0.91, "RPBE": 0.78, "BEEF-vdW": 0.74, "r²SCAN+rVV10": 0.85, "range": "0.17 eV, 21% of their mean size", "signs": "agree"}, "energy_over_that_at_5.0_Å_eV": {"rev-vdW-DF2": -1.06, "RPBE": -1.04, "BEEF-vdW": -1.11, "r²SCAN+rVV10": -1.28, "range": "0.24 eV, 21% of their mean size", "signs": "agree"}, "in_rev-vdW-DF2": {"move_off_the_site_Å": 0.66, "height_over_the_clean_face's_outermost_atoms_Å": -1.09, "nearest_neighbours_Å": {"Si": [2.52, 2.53, 2.61, 2.63, 2.66, 2.77], "Ni": [2.61, 2.68, 2.96, 3.01]}, "bader_charge_e": 0.85, "largest_move_of_a_film_atom_Å": 0.9, "it_and_its_neighbours_Å": "Nb 0.00 0.00 -1.09; Si -2.43 -0.46 -1.57; Si 0.44 -2.19 0.11; Ni -2.01 1.13 0.13; Si 0.67 1.17 -3.32; Si 1.27 1.66 0.51; Si 2.26 -1.31 -1.57; Ni 2.37 1.11 -1.66; Si 0.25 -1.84 -3.14; Ni -1.62 1.03 -3.34; Ni -1.30 -2.68 -1.52"}}, {"site_under_the_outermost_atoms_Å": 3.3, "the_guest_lies": "in the site", "formation_energy_eV": {"rev-vdW-DF2": 1.8, "RPBE": 1.66, "BEEF-vdW": 1.68, "r²SCAN+rVV10": 1.93, "range": "0.27 eV, 15% of their mean size", "signs": "agree"}, "energy_over_that_at_5.0_Å_eV": {"rev-vdW-DF2": -0.17, "RPBE": -0.16, "BEEF-vdW": -0.17, "r²SCAN+rVV10": -0.2, "range": "0.04 eV, 23% of their mean size", "signs": "agree"}, "in_rev-vdW-DF2": {"move_off_the_site_Å": 0.31, "height_over_the_clean_face's_outermost_atoms_Å": -3.18, "nearest_neighbours_Å": {"Si": [2.45, 2.51, 2.52, 2.55, 2.56, 2.6], "Ni": [2.68, 2.69, 2.69, 2.91]}, "bader_charge_e": 0.77, "largest_move_of_a_film_atom_Å": 0.38, "it_and_its_neighbours_Å": "Nb 0.00 0.00 -3.18; Si 2.40 0.48 -3.24; Si -0.81 -1.41 -5.09; Si -0.90 -1.43 -1.31; Si -0.37 1.95 -1.58; Si -0.38 1.87 -4.90; Si -2.33 1.15 -3.23; Ni 1.61 -1.20 -1.41; Ni -2.39 -1.22 -3.25; Ni 1.57 -1.15 -5.04; Ni 1.23 2.64 -3.26"}}, {"site_under_the_outermost_atoms_Å": 5.0, "the_guest_lies": "in the site", "formation_energy_eV": {"rev-vdW-DF2": 1.97, "RPBE": 1.82, "BEEF-vdW": 1.84, "r²SCAN+rVV10": 2.13, "range": "0.31 eV, 16% of their mean size", "signs": "agree"}, "in_rev-vdW-DF2": {"move_off_the_site_Å": 0.28, "height_over_the_clean_face's_outermost_atoms_Å": -4.87, "nearest_neighbours_Å": {"Si": [2.44, 2.5, 2.51, 2.54, 2.57, 2.57], "Ni": [2.65, 2.67, 2.67, 2.9]}, "bader_charge_e": 0.74, "largest_move_of_a_film_atom_Å": 0.34, "it_and_its_neighbours_Å": "Nb 0.00 0.00 -4.87; Si -2.39 -0.49 -4.91; Si 0.76 1.43 -6.77; Si 0.84 1.44 -3.00; Si 0.37 -1.90 -3.23; Si 0.35 -1.84 -6.62; Si 2.31 -1.14 -4.91; Ni -1.60 1.17 -3.11; Ni 2.37 1.25 -4.90; Ni -1.60 1.15 -6.68; Ni -1.24 -2.62 -4.91"}}], "doubts": ["Some of these results are doubtful; see the notes after them."], "notes_on_the_results": {"doubts": ["The state at 1.6 Å isn't the lowest that was found. A structure with one of the film's atoms moved by over 1.5 Å lies 0.16 eV lower, in rev-vdW-DF2 on the structures' mesh, and such structures weren't sought for themselves."]}, "run_times": ["rev-vdW-DF2 single points on a crystal at several volumes in VASP, 3 runs (1 to 8 atoms): 356 to 1,259 s each on 16 vCPUs (AMD EPYC).", "RPBE single points on a crystal at several volumes in VASP, 3 runs (1 to 8 atoms): 25 to 200 s each on 16 vCPUs (AMD EPYC, Intel Xeon).", "BEEF-vdW single points on a crystal at several volumes in VASP, 3 runs (1 to 8 atoms): 380 to 592 s each on 16 vCPUs (AMD EPYC).", "r²SCAN+rVV10 single points on a crystal at several volumes in VASP, 3 runs (1 to 8 atoms): 96 to 719 s each on 16 vCPUs (AMD EPYC).", "a search with the learned potential PET-MAD, 5 runs (56 atoms): 50 to 75 s each on 16 vCPUs (AMD EPYC).", "rev-vdW-DF2 relaxation of a slab in VASP, with the learned potential PET-MAD choosing the steps, 9 runs (56 atoms): 355 to 1,426 s each on 16 vCPUs (AMD EPYC, Intel Xeon).", "rev-vdW-DF2 single point on a slab in VASP, with Bader's charges by critic2, 5 runs (56 atoms): 390 to 516 s each on 16 vCPUs (AMD EPYC, Intel Xeon).", "RPBE, BEEF-vdW and r²SCAN+rVV10 single points on a slab in VASP, 5 runs (56 atoms): 1,999 to 3,126 s each on 16 vCPUs (AMD EPYC, Intel Xeon).", "rev-vdW-DF2 test for spin in VASP, 5 runs (56 atoms): 1,107 to 1,690 s each on 16 vCPUs (AMD EPYC, Intel Xeon)."]}